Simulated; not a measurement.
{"formula": "Ag2InAlO4", "space_group": "P-3m1", "property": "point defect", "of": {"defect": "Sn on In's site"}, "method": {"name": "r²SCAN supercell at one k-point, searched from several starting structures in PBEsol, corrected for its size, and set against HSE06's band edges", "program": "VASP 6.6.1, with our DFT code for the band edges and the permittivity, and pydefect 0.10.1 for the correction"}, "notes": ["Charges from +1 to −1 were calculated, in a supercell of 96 atoms whose images lie 10.6 Å apart. There, at one mean-value k-point, away from Γ, VASP relaxed ten defect structures with PBEsol, and then, with r²SCAN, the best at each charge that the defect held. A relaxation stops, often at its first step in the second functional, once it is predicted to gain under 4 meV more in the first or 8 meV in the second, and that gain is counted. One that runs out of steps may have up to 50 meV left. The size correction (after Kumagai and Oba) uses a static permittivity of 7.8 to 10.8 by axis.", "Only the nearest neighbours are listed, so longer bonds may be left out.", "The remaining notes are on the crystal's structure and ground state.", "r²SCAN puts Cu's and Ag's filled d levels too high, so such a compound's gap is typically 0.8 to 1.5 eV too narrow, and can close."], "caution": "Some of these results are doubtful; see the notes after them.", "structure": {"cell": {"a": 3.071, "c": 12.557}, "sites": [["Ag", "2d", "1/3", "2/3", 0.2604], ["In", "1a", 0, 0, 0], ["Al", "1b", 0, 0, 0.5], ["O", "2d", "1/3", "2/3", 0.094], ["O", "2d", "1/3", "2/3", 0.4279]], "relaxed_in": "r²SCAN", "starting_structure": "a calculated one from the Open Quantum Materials Database"}, "values": {"host_band_gap_eV": 2.04, "stable_charges": [1, 0], "transition_levels": [{"charges": "+1/0", "above_valence_band_eV": 1.99, "below_conduction_band_eV": 0.06, "kind": "shallow donor"}], "formation_energy_with_fermi_level_at_valence_band_top_eV": {"+1": -1.05, "0": 0.94}, "formation_energy_with_fermi_level_in_mid_gap_eV": -0.03, "growth_for_these_energies": {"chemical_potentials_from_elements_at_0_K_eV": {"Sn": -4.23, "In": -3.59}, "in_equilibrium_with": ["the phases into which the crystal would decompose, in its place", "elemental Ag", "solid AgInO₂ from the Materials Project", "solid In₂O₃ from the Materials Project", "solid SnO₂ from the Materials Project"]}}, "ground_state": {"method": "r²SCAN", "program": "our DFT code", "energy_above_hull_meV_per_atom": 96, "magnetic_order": "none"}, "notes_on_the_results": {"notes": ["Aligned by the mean electrostatic potential, HSE06's valence-band top lies 0.69 eV below r²SCAN's, and its conduction-band bottom 0.20 eV above r²SCAN's, whose gap is 1.15 eV with the supercell's settings. Unless it is said below, a deep level stays put while those edges move, so its depth changes by that edge's shift.", "The level (+1/0) is shallow: no deeper state of its electron was found by a search that began in PBEsol, and a hydrogen-like model with a calculated band mass of 0.39 free-electron masses binds it by roughly 0.057 eV.", "At a charge of +1, it has 6 O at 2.06 Å, where In had 6 O at 2.13 Å.", "By these energies the crystal can't form from O₂ at 1000 K and 1 bar (−1.10 eV for O), so, of the growths that its competing phases allow, the one that needs the least of that gas is taken, whether or not it is the best. These energies put the crystal 96 meV per atom above its competing phases of other formulas, so it is taken as level with them, which narrows the chemical potentials' range or fixes them.", "At a charge of −1 the extra electrons spread widely from each of the search's usual starting structures that settled in PBEsol, whose conduction band lies too low. So four distorted starting structures were relaxed again at a k-point where that band lies 0.79 eV higher. None gave a settled structure with those electrons localised in the gap. A DX centre isn't ruled out.", "With the Fermi level less than 1.05 eV above the valence-band top its energy is below zero, so it would form until it had pushed the Fermi level back. No growth is in equilibrium with so unstable a crystal. Its own atoms' chemical potentials are on average 0.10 eV higher than those that are used, and one element's may be many times that, which would shift the formation energies, but not the levels."], "on_the_method": {"known_error": "Twenty donors' levels were 0.15 eV from measured ones on average, but the seven deeper than 0.1 eV were 0.4 off and the worst 1.4; formation energies were 0.5 eV off for Schottky and Frenkel pairs, nearly all in halides, and a like calculation of neutral oxygen vacancies was 0.8 eV off."}}, "run_times": {"this_property": ["Our DFT code, r²SCAN single point (8 atoms, 144 k-points): 8 s on 4 vCPUs (Intel Xeon).", "Our DFT code, HSE06 single point with band energies (8 atoms, 225 k-points, bands at 2 k-points): 27 s on 16 vCPUs (AMD EPYC).", "Our DFT code, r²SCAN single point with band energies (8 atoms, 225 k-points, bands at 4 k-points): 9 s on 4 vCPUs (Intel Xeon).", "Our DFT code, r²SCAN DFPT Γ-point phonons, permittivity and Born charges with their ground state (8 atoms, 225 k-points, further k-points of its own for the field's response): 31 s on 16 vCPUs (AMD EPYC).", "pydefect, finite-size charge corrections, 9 runs: 2 to 3 s each on 4 vCPUs (AMD EPYC), summing to 26 s.", "Its runs, timed or not, include those on the perfect crystal, and any on an element, but not those behind its hull of competing phases."]}}